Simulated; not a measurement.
{"material": "amorphous SiO₂/largely crystalline HfO₂ with an oxide layer of Ho, at 3.6×10¹⁴ cations/cm²", "family": "thinner and thicker dipole layers between amorphous silica and largely crystalline hafnia", "design": {"dopant": "Ho", "codopant": null, "share": 50, "cations": 4}, "added_cations_1e14_per_cm2": {"Ho": 3.63}, "method": "Learned potentials made this structure. NEP89 quenched the two films, and PET-MAD relaxed them, and then, with every mass set to 25 u, melted the middle of the stack at 5000 K, held it at 3200 K for 4.5 ps, cooled it to 1400 K in 9 ps and then to 100 K, and relaxed it. r²SCAN in our DFT code at 500 eV (PAW, Γ point, dipole correction) then relaxed it for up to 12 steps, towards 0.12 eV/Å. Atoms tagged 0 stayed where the potentials put them, and those tagged 2 moved as one body. The undoped stacks' and crystalline oxides' values were calculated beforehand in our DFT code, with the same PAW files. A threshold shift is the vacuum step of a blank, which is the same stack with a layer of HfO₂, less this stack's. The learned potential is poor for open 4f shells, so it melted Y in place of Ho, and only the DFT relaxation tells the two apart. There Ho is trivalent, with its 4f electrons held in the core, so their levels are left out of the gap. The blank's layer has as many cations as this one. What HSE06 adds to the blank is taken from a blank with eight. No cell was tested for whether bonds still join the silica to the hafnia.", "check_against_measurements": "At this dose the method failed its check. With La, Al and Y, mean shifts from the blank were 0.165 V off, where predicting no shift gives 0.166, though the three came out in the measured order. From the stack with no layer, which wasn't the check's zero, they were 0.05 V off. The measured values were interpolated or scaled from other doses, and the other elements and quantities are unchecked at this one. No measured shift was compared for Ho.", "limits": "There is no silicon channel, gate metal or fixed charge, and the layer was put at the interface by hand. The potentials have no explicit long-range electrostatics. PET-MAD's energies favour large dipoles more than r²SCAN's do, so it probably exaggerates differences between layers. The slab's free faces can set its gap. The melt's height is fixed by an assumed volume for each oxide, which the added thickness mostly repeats.", "note": "This is one small glass. Its step scatters from glass to glass by 0.6 to 1.2 V, depending on the layer, so only the mean of many is a prediction. A state's shares are as our DFT code divides it among the atoms, and another division would give other shares.", "caution": "Some of these results are doubtful; see the notes after them.", "zero_of_the_shifts": "The blank only adds HfO₂ to HfO₂, which should shift nothing, yet its vacuum step lies 0.21 ± 0.05 V from that of the stack with no layer, for an unknown cause. So the zero of these shifts is unsure by about that much, and those from the blank were mostly more negative than the measured ones. This layer's mean shift is negative from the blank and positive from the stack with no layer, so the calculation doesn't show which way it moves a threshold.", "threshold_shift_of_all_cells_V": {"mean": -0.063, "standard_error": 0.062, "cells": 128, "mean_from_the_stack_with_no_layer": 0.15}, "r2SCAN": {"vacuum_step_hafnia_less_silica_eV": -1.359, "slab_gap_eV": 4.387, "highest_filled_state_shares": {"O": 0.94, "Si": 0.06, "Hf": 0.0, "Ho": 0.0}, "lowest_empty_state_shares": {"O": 0.41, "Si": 0.0, "Hf": 0.59, "Ho": 0.0}, "threshold_shift_V": -0.343, "largest_force_left_eV_per_angstrom": 0.092, "dopants": {"Ho": {"effective_coordination_number": 5.33, "oxygen_bond_angstrom": 2.28, "share_of_its_oxygens_on_Si": 0.26, "share_of_its_oxygens_on_Hf": 0.84}}, "Si_O_Si_bridges": 43, "oxygens_on_one_Si": 9, "O_O_bonds": 0}, "structure_from_the_learned_potentials": {"cell_angstrom": [10.5, 10.5, 28.0], "elements": "O Si Si O O Si Si O O Si O O Si O O O O O Si O O O O O O O O O Si O O Si O O O Si Si O O O Si O O O Si O O Si O O Si Si Si O Si O O O O Si O O Si Si Si O Si Si O O O O O O Hf O Hf Hf O O O O Hf Hf O Hf O O O O O O Hf Hf O O Hf Hf O O Hf O O Hf Hf O O O O Hf Hf O O Hf O O Hf O O O O O Hf O O Hf O Hf O Hf O O O O Hf O O O Hf O O O O Hf O O O Ho Ho O Ho O Ho O", "tags": "0111010000010110100011110101010100000000111101111010001110010101110110011122112221212211122212112211221222211112112111221212121112222212112211211111111111", "positions_angstrom": [[0.079, 10.281, 7.786], [5.79, 3.975, 11.57], [8.134, 6.812, 13.183], [0.968, 3.534, 9.956], [1.404, 2.57, 7.582], [6.821, 4.205, 8.778], [5.028, 10.358, 7.15], [2.867, 2.865, 5.472], [10.083, 4.404, 7.805], [9.795, 4.608, 6.194], [2.537, 8.238, 8.554], [6.651, 3.555, 10.221], [1.362, 2.436, 5.96], [9.249, 9.603, 11.954], [4.103, 0.332, 10.992], [9.0, 10.304, 5.626], [7.762, 7.568, 11.766], [5.268, 10.115, 8.729], [1.043, 3.939, 8.382], [8.203, 4.44, 5.843], [8.566, 9.246, 9.518], [5.55, 5.612, 11.586], [10.139, 3.112, 12.36], [0.707, 9.053, 10.15], [4.459, 1.349, 6.846], [1.082, 10.221, 12.444], [0.972, 0.906, 5.57], [4.859, 8.123, 10.445], [0.024, 10.211, 6.148], [1.688, 4.78, 12.114], [4.045, 9.175, 6.617], [3.773, 1.639, 11.976], [6.815, 3.069, 7.626], [0.403, 8.743, 5.627], [2.076, 5.134, 7.987], [9.358, 0.05, 8.838], [3.682, 5.298, 8.209], [0.218, 3.483, 5.433], [10.279, 6.094, 5.744], [7.656, 1.917, 5.507], [4.462, 6.607, 10.907], [8.971, 5.458, 12.845], [6.517, 3.658, 12.927], [2.142, 2.162, 12.026], [0.621, 7.326, 6.367], [3.917, 5.578, 9.76], [4.253, 1.209, 13.454], [5.147, 9.746, 10.315], [6.599, 9.878, 11.077], [2.228, 7.192, 6.156], [0.12, 10.146, 11.171], [4.264, 2.882, 6.318], [7.805, 0.562, 6.372], [8.265, 0.832, 7.917], [9.508, 4.113, 13.579], [4.472, 3.004, 11.424], [6.912, 5.693, 8.506], [6.435, 10.212, 6.368], [4.238, 3.925, 7.575], [1.686, 6.386, 11.821], [4.31, 6.599, 7.455], [1.167, 6.589, 10.29], [3.308, 7.849, 7.165], [1.098, 3.375, 11.564], [1.124, 7.813, 9.224], [10.049, 0.799, 10.141], [7.058, 3.302, 6.055], [7.981, 9.026, 11.05], [3.242, 6.849, 11.95], [5.545, 3.432, 5.438], [0.199, 7.421, 7.952], [8.488, 3.751, 14.841], [6.522, 7.596, 17.433], [7.577, 5.203, 17.726], [4.26, 3.809, 21.041], [0.378, 3.812, 22.515], [7.492, 7.999, 15.75], [2.343, 9.371, 16.623], [5.675, 5.564, 20.558], [3.146, 5.559, 20.753], [2.82, 0.308, 22.564], [6.999, 6.532, 14.321], [6.924, 2.058, 22.141], [0.686, 5.989, 18.421], [8.397, 5.559, 20.753], [6.924, 9.057, 22.141], [5.052, 5.01, 16.511], [2.675, 0.447, 15.425], [7.487, 2.583, 17.372], [8.069, 7.307, 22.565], [5.629, 3.812, 22.513], [5.673, 2.062, 20.556], [3.443, 3.736, 17.089], [1.675, 9.056, 22.143], [9.008, 7.882, 14.124], [10.266, 5.632, 16.676], [1.674, 5.558, 22.144], [4.261, 7.309, 21.042], [6.749, 0.082, 17.828], [2.209, 2.597, 18.108], [1.674, 2.058, 22.141], [0.379, 0.312, 22.514], [10.157, 0.215, 14.772], [9.512, 3.809, 21.041], [9.511, 7.31, 21.041], [0.378, 7.313, 22.517], [0.424, 2.062, 20.558], [1.149, 10.48, 17.761], [10.149, 2.238, 16.608], [5.425, 9.099, 18.385], [5.756, 5.716, 18.254], [3.147, 9.058, 20.753], [1.5, 8.243, 15.216], [8.965, 4.02, 17.023], [8.07, 0.307, 22.564], [10.02, 3.842, 18.79], [4.934, 0.504, 15.227], [2.684, 3.679, 15.27], [2.819, 7.306, 22.566], [3.146, 2.06, 20.752], [6.54, 9.553, 15.169], [8.396, 9.059, 20.753], [0.2, 9.029, 13.877], [2.82, 3.808, 22.567], [9.609, 7.229, 18.979], [9.51, 0.31, 21.04], [4.474, 0.346, 18.978], [5.836, 1.844, 18.392], [6.598, 1.57, 14.986], [4.26, 0.309, 21.04], [5.628, 0.313, 22.514], [0.425, 5.563, 20.559], [8.396, 2.06, 20.751], [5.628, 7.312, 22.517], [10.183, 9.063, 18.36], [0.425, 9.062, 20.557], [4.324, 9.345, 16.68], [4.526, 7.296, 18.943], [6.925, 5.558, 22.143], [5.675, 9.062, 20.558], [1.351, 7.895, 17.921], [4.814, 3.805, 18.829], [8.07, 3.808, 22.566], [0.474, 1.87, 18.434], [0.361, 4.165, 14.446], [0.877, 7.115, 12.99], [9.506, 0.395, 18.958], [6.279, 3.714, 14.996], [1.524, 5.73, 15.226], [4.726, 2.036, 16.675], [8.276, 0.719, 16.16], [2.316, 5.423, 17.375], [1.199, 1.944, 14.805], [8.987, 9.025, 16.732]]}, "structure_after_r2SCAN": {"cell_angstrom": [10.5, 10.5, 28.0], "elements": "O Si Si O O Si Si O O Si O O Si O O O O O Si O O O O O O O O O Si O O Si O O O Si Si O O O Si O O O Si O O Si O O Si Si Si O Si O O O O Si O O Si Si Si O Si Si O O O O O O Hf O Hf Hf O O O O Hf Hf O Hf O O O O O O Hf Hf O O Hf Hf O O Hf O O Hf Hf O O O O Hf Hf O O Hf O O Hf O O O O O Hf O O Hf O Hf O Hf O O O O Hf O O O Hf O O O O Hf O O O Ho Ho O Ho O Ho O", "tags": "0111010000010110100011110101010100000000111101111010001110010101110110011122112221212211122212112211221222211112112111221212121112222212112211211111111111", "positions_angstrom": [[0.079, 10.281, 7.786], [5.886, 4.029, 11.52], [8.32, 6.871, 13.093], [1.03, 3.515, 9.94], [1.404, 2.57, 7.582], [6.868, 4.235, 8.748], [5.028, 10.358, 7.15], [2.867, 2.865, 5.472], [10.083, 4.404, 7.805], [9.795, 4.608, 6.194], [2.537, 8.238, 8.554], [6.809, 3.616, 10.211], [1.362, 2.436, 5.96], [9.279, 9.72, 11.929], [4.134, 0.366, 10.938], [9.0, 10.304, 5.626], [7.861, 7.619, 11.708], [5.268, 10.115, 8.729], [1.043, 3.939, 8.382], [8.203, 4.44, 5.843], [8.555, 9.271, 9.507], [5.656, 5.664, 11.503], [10.307, 3.14, 12.336], [0.644, 9.056, 10.096], [4.459, 1.349, 6.846], [1.2, 10.247, 12.299], [0.972, 0.906, 5.57], [4.925, 8.147, 10.401], [0.024, 10.211, 6.148], [1.847, 4.81, 12.036], [4.045, 9.175, 6.617], [3.919, 1.703, 11.889], [6.815, 3.069, 7.626], [0.403, 8.743, 5.627], [2.076, 5.134, 7.987], [9.358, 0.05, 8.838], [3.682, 5.298, 8.209], [0.218, 3.483, 5.433], [10.279, 6.094, 5.744], [7.656, 1.917, 5.507], [4.541, 6.634, 10.854], [9.141, 5.526, 12.684], [6.555, 3.736, 12.902], [2.289, 2.215, 12.044], [0.621, 7.326, 6.367], [3.936, 5.589, 9.753], [4.534, 1.309, 13.311], [5.186, 9.768, 10.305], [6.621, 9.924, 11.092], [2.228, 7.192, 6.156], [0.148, 10.194, 11.108], [4.264, 2.882, 6.318], [7.805, 0.562, 6.372], [8.265, 0.832, 7.917], [9.699, 4.222, 13.471], [4.571, 3.066, 11.283], [6.881, 5.714, 8.42], [6.435, 10.212, 6.368], [4.238, 3.925, 7.575], [1.797, 6.418, 11.788], [4.31, 6.599, 7.455], [1.206, 6.616, 10.29], [3.308, 7.849, 7.165], [1.244, 3.404, 11.531], [1.123, 7.82, 9.213], [10.07, 0.847, 10.094], [7.058, 3.302, 6.055], [8.017, 9.097, 11.048], [3.343, 6.896, 11.913], [5.545, 3.432, 5.438], [0.199, 7.421, 7.952], [8.676, 3.872, 14.703], [6.841, 7.85, 17.314], [7.814, 5.438, 17.42], [4.549, 4.086, 20.794], [0.667, 4.089, 22.268], [7.76, 8.167, 15.593], [2.623, 9.614, 16.437], [5.964, 5.841, 20.311], [3.435, 5.836, 20.506], [3.109, 0.585, 22.316], [7.23, 6.606, 14.264], [7.213, 2.336, 21.894], [0.94, 6.262, 18.186], [8.686, 5.837, 20.506], [7.214, 9.335, 21.894], [5.281, 5.282, 16.314], [2.944, 0.694, 15.273], [7.754, 2.831, 17.15], [8.358, 7.585, 22.318], [5.918, 4.089, 22.266], [5.962, 2.339, 20.308], [3.684, 4.013, 16.85], [1.964, 9.334, 21.896], [9.228, 7.954, 13.984], [10.502, 5.919, 16.45], [1.963, 5.835, 21.896], [4.55, 7.587, 20.795], [6.999, 0.345, 17.554], [2.488, 2.833, 17.862], [1.963, 2.336, 21.894], [0.668, 0.589, 22.267], [10.423, 0.428, 14.615], [9.801, 4.086, 20.794], [9.8, 7.588, 20.794], [0.667, 7.591, 22.27], [0.713, 2.34, 20.31], [1.423, 10.739, 17.559], [10.411, 2.461, 16.396], [5.71, 9.36, 18.167], [6.016, 5.982, 18.032], [3.436, 9.335, 20.506], [1.763, 8.47, 15.057], [9.246, 4.272, 16.79], [8.359, 0.585, 22.317], [10.291, 4.111, 18.552], [5.248, 0.664, 15.06], [2.914, 3.915, 15.049], [3.108, 7.583, 22.318], [3.435, 2.338, 20.505], [6.776, 9.654, 14.945], [8.685, 9.337, 20.506], [0.373, 9.177, 13.816], [3.109, 4.085, 22.32], [9.868, 7.501, 18.739], [9.799, 0.587, 20.793], [4.751, 0.62, 18.727], [6.098, 2.118, 18.154], [6.91, 1.693, 14.816], [4.549, 0.587, 20.793], [5.917, 0.591, 22.267], [0.714, 5.841, 20.312], [8.686, 2.338, 20.504], [5.917, 7.59, 22.269], [10.452, 9.329, 18.127], [0.714, 9.34, 20.31], [4.602, 9.557, 16.472], [4.777, 7.567, 18.702], [7.214, 5.835, 21.896], [5.964, 9.34, 20.311], [1.621, 8.156, 17.73], [5.067, 4.062, 18.603], [8.359, 4.085, 22.318], [0.755, 2.122, 18.207], [0.536, 4.342, 14.347], [1.041, 7.122, 13.003], [9.759, 0.665, 18.705], [6.505, 3.843, 14.969], [1.734, 5.938, 15.007], [5.04, 2.357, 16.403], [8.574, 0.958, 15.985], [2.55, 5.679, 17.135], [1.448, 2.152, 14.659], [9.278, 9.256, 16.483]]}, "notes_on_the_results": {"known_limit": "Where our DFT code holds a lanthanide's 4f shell in the core, it uses pslibrary's PAW files with an added f projector. That projector was set by agreement with VASP, so a repeat in VASP isn't wholly independent. "}, "run_times": ["melt and quench of 2 cells with the learned potential PET-MAD, 64 runs (154 atoms): 1,901 to 5,498 s each on 4 vCPUs (AMD EPYC, Intel Xeon).", "r²SCAN relaxation in our DFT code, 128 runs (154 atoms): 103 to 530 s each on 16 vCPUs (AMD EPYC, Intel Xeon).", "HSE06 single point in our DFT code, 4 runs (154 atoms): 610 to 1,066 s each on 16 vCPUs (AMD EPYC, Intel Xeon)."]}